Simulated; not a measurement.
{"formula": "C16H12N2O3", "space_group": "P-1", "property": "Bader charges", "method": {"name": "r²SCAN+rVV10, with Bader's analysis of the density", "program": "our DFT code", "known_error": "In our tests on over 100 crystals, our DFT code's and VASP's mean charges of an element differed by 0.01 e in the median, and by about 0.3 e at most, in perchlorates, where our DFT code's match a calculation with all the electrons."}, "notes": ["Sites are numbered by element in the order of the structure's list, and are given only where an element's atoms differ by 0.05 e or more.", "A Bader charge is not an oxidation state: in a salt it's usually smaller, and in an alloy it also counts how the atoms share the space.", "Our own script averages the atoms' charges, and gives any maximum of the density on a bond between two like atoms of a non-metal or metalloid to those atoms.", "The remaining notes are on the crystal's structure and ground state.", "In a crystal of molecules, the gap in r²SCAN+rVV10 was typically 35 to 45% narrower than by G₀W₀ in our tests."], "structure": {"cell": {"a": 6.825, "b": 8.977, "c": 10.87, "alpha": 84.37, "beta": 85.86, "gamma": 68.15}, "sites": [["C", "2i", 0.0053, -0.0016, 0.2311], ["C", "2i", 0.0174, 0.3836, 0.3831], ["C", "2i", 0.0545, 0.1263, 0.1701], ["C", "2i", 0.0768, 0.4726, 0.2848], ["C", "2i", 0.0729, 0.7722, 0.9194], ["C", "2i", 0.0795, 0.7975, 0.4246], ["C", "2i", 0.1527, 0.8948, 0.324], ["C", "2i", 0.1716, 0.2514, 0.446], ["C", "2i", 0.1728, 0.027, 0.8035], ["C", "2i", 0.2029, 0.5729, 0.5767], ["C", "2i", 0.2501, 0.7993, 0.9538], ["C", "2i", 0.2876, 0.4323, 0.25], ["C", "2i", 0.2977, 0.9287, 0.8966], ["C", "2i", 0.3854, 0.2126, 0.4098], ["C", "2i", 0.4411, 0.3033, 0.3141], ["C", "2i", 0.4483, 0.2892, 0.9213], ["H", "2i", 0.0454, 0.4265, 0.7613], ["H", "2i", 0.0402, 0.6702, 0.9647], ["H", "2i", 0.1929, 0.1452, 0.197], ["H", "2i", 0.2162, 0.1229, 0.7563], ["H", "2i", 0.3345, 0.5019, 0.1748], ["H", "2i", 0.337, 0.2954, 1.0001], ["H", "2i", 0.3912, 0.6421, 0.4435], ["H", "2i", 0.3806, 0.3878, 0.8517], ["H", "2i", 0.4354, 0.9495, 0.9216], ["H", "2i", 0.3938, 0.7251, 0.712], ["H", "2i", 0.5043, 0.1133, 0.4592], ["H", "2i", 0.4904, 0.1759, 0.8783], ["O", "2i", 0.336, 0.8861, 0.3243], ["O", "2i", 0.3492, 0.4581, 0.6236], ["O", "2i", 0.3667, 0.6923, 0.0407], ["N", "2i", 0.1191, 0.1606, 0.5427], ["N", "2i", 0.2383, 0.6719, 0.48]], "relaxed_in": "r²SCAN+rVV10", "starting_structure": "a measured one from the Crystallography Open Database"}, "values": {"mean_charges_e": {"C": 0.3, "H": 0.11, "O": -1.19, "N": -1.31}, "charges_of_unlike_sites_e": {"C1": -0.03, "C2": -0.04, "C3": -0.03, "C4": -0.03, "C5": -0.01, "C6": 1.18, "C7": 1.02, "C8": 0.47, "C9": -0.01, "C10": 1.46, "C11": 0.54, "C12": -0.04, "C13": -0.01, "C14": 0.0, "C15": -0.03, "C16": 0.43, "H1": 0.06, "H2": 0.05, "H3": 0.08, "H4": 0.1, "H5": 0.09, "H6": 0.03, "H7": 0.54, "H8": 0.08, "H9": 0.05, "H10": 0.06, "H11": 0.11, "H12": 0.06, "O1": -1.16, "O2": -1.24, "O3": -1.16, "N1": -1.28, "N2": -1.35}, "mean_basin_volumes_Å3": {"C": 9.6, "H": 6.1, "O": 16.4, "N": 14.5}}, "ground_state": {"method": "r²SCAN+rVV10", "program": "our DFT code", "energy_above_hull_meV_per_atom": 219, "magnetic_order": "none"}, "notes_on_the_results": {"notes": ["The remaining notes are on the crystal's structure and ground state.", "Its volume ends 7% smaller than in the measured structure from which it began. The calculation leaves out thermal and zero-point expansion."]}, "run_times": {"this_property": ["Our DFT code, r²SCAN+rVV10 single point with Bader charges (66 atoms, 72 k-points): 63 s on 16 vCPUs (Intel Xeon)."]}}